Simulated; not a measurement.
{"formula": "Y4SnTe3", "space_group": "Cmmm", "property": "orbital make-up of the electronic states", "method": {"name": "r²SCAN+rVV10, with Löwdin's projections of the states", "program": "our DFT code", "known_error": "In our tests on 61 crystals, our DFT code and VASP agreed within 0.05 eV on a centre and 1 point on a share nine times in ten, but another choice of orbitals often changes a share by 10 to 60% of itself, and typically moves a centre by 0.1 eV, or by 0.3 for an early metal's d and 0.7 for a metal's p."}, "notes": ["Our DFT code projects the states on free atoms' orbitals, made orthogonal by Löwdin's method, and our own script averages over energy, so counts and shares are approximate.", "A shell's centre is the mean energy of the middle 80% of its filled states, over all its element's atoms, and its marks are the means around their 10% and 90% points. Its count includes its share of the bonds, so a formally empty shell has one too.", "Energies are from the Fermi level, and states are counted down to −17 eV. A shell may have gaps between its marks, so its centre is a mean and needn't be a level. Weight in a distant band can pull a mark far out, and the centre too.", "Densities of states are of both spins, and are converged to about 5%, except beside narrow peaks and in dips. Those at the Fermi level are averaged over about 0.1 eV, so beside a steep edge they take in its tail.", "The rest of the states lies in shells that aren't named, such as most elements' outer s, or in no orbital, as between the atoms. Most metals' empty p shells aren't projected on, so their neighbours' counts and shares take in part of that weight.", "The d shell of Y is wide enough to take in part of the neighbours' states, so its weight in the filled states and at the Fermi level can be too high.", "These states are calculated without spin–orbit coupling, which would split Sn 5p and Te 5p."], "structure": {"cell": {"a": 8.735, "b": 12.336, "c": 4.359}, "sites": [["Y", "4g", 0.2615, 0, 0], ["Y", "4j", 0, 0.2568, 0.5], ["Sn", "2c", 0.5, 0, 0.5], ["Te", "2d", 0, 0, 0.5], ["Te", "4e", 0.25, 0.25, 0]], "relaxed_in": "r²SCAN+rVV10", "starting_structure": "a calculated one from the Alexandria database"}, "values": {"filled_shells": {"Y 4d": {"electrons_per_atom": 2.1, "centre_eV": -3.16, "lower_mark_eV": null, "upper_mark_eV": -0.4}, "Sn 5s": {"electrons_per_atom": 1.3, "centre_eV": -7.75, "lower_mark_eV": -8.1, "upper_mark_eV": -6.3}, "Sn 5p": {"electrons_per_atom": 3.3, "centre_eV": -2.05, "lower_mark_eV": -3.9, "upper_mark_eV": -1.3}, "Te 5s": {"electrons_per_atom": 1.6, "centre_eV": -12.77, "lower_mark_eV": -13.1, "upper_mark_eV": -12.4}, "Te 5p": {"electrons_per_atom": 4.5, "centre_eV": -4.44, "lower_mark_eV": -5.6, "upper_mark_eV": -3.3}}, "states_at_the_fermi_level_per_eV_per_atom": 0.36, "mean_states_per_eV_per_atom_in_ranges_from_the_fermi_level": {"−1.5 to 0 eV": 0.23, "−0.3 to 0 eV": 0.35, "0 to 0.3 eV": 0.41, "0 to 1.5 eV": 0.73}, "shares_at_the_fermi_level_percent": {"Y 4d": 82, "Te 5p": 7, "Sn 5p": 4, "the rest": 6}, "states_at_the_fermi_level_per_eV_per_atom_of_its_element": {"Y 4d": 0.59, "Sn 5s": 0.004, "Sn 5p": 0.11, "Te 5s": 0.004, "Te 5p": 0.068}}, "ground_state": {"method": "r²SCAN+rVV10", "program": "our DFT code", "energy_above_hull_meV_per_atom": 4, "magnetic_order": "none"}, "notes_on_the_results": {"notes": ["Part of Y 4d lies far down, among the s bands, which pull its lower mark down to −8.4 eV, so that isn't given as a value.", "Within 1.5 eV of the Fermi level the density of states, per eV and atom and averaged over about 0.1 eV, is highest (1.25) at the upper end of that range. Within 1.5 eV of the Fermi level it is lowest (0.11) at −1.00 eV."]}, "run_times": {"this_property": ["Our DFT code, r²SCAN+rVV10 single point with density of states (8 atoms, 200 k-points, 1,215-point k-mesh for the density of states): 21 s on 16 vCPUs (AMD EPYC)."]}}